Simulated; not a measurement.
{"formula": "MnPdO4", "space_group": "P2_1/c", "property": "band gap and magnetic moments under pressure", "method": {"name": "r²SCAN+U (U = 1.7 eV on Mn), from cells of slightly less and more volume with the shape and atoms relaxed, at 0 K", "program": "dft", "known_error": "In our tests of r²SCAN on nine mostly stiff crystals without moments, the gap's dE/d ln V was on average 1.0 eV from the measured one and its dE/dP 7 meV per GPa, though a soft crystal's error per GPa can be many times that, and those tests say nothing of a magnet's slopes."}, "notes": ["The remaining notes are on the crystal's structure and ground state.", "In our tests on oxides, the gap in r²SCAN with a U missed measured ones by 0.5 eV on average, and was about as often too wide as too narrow.", "r²SCAN+U can choose the wrong magnetic order, or give one to a crystal that really has none."], "values": {"gap_slope_with_pressure_meV_per_GPa": 22.2, "gap_slope_with_log_volume_eV": -4.8, "least_direct_gap_slope_with_log_volume_eV": -4.87, "log_moment_slope_with_log_volume": 0.56, "hydrostatic_bulk_modulus_GPa": 216}, "structure": {"cell": {"a": 5.435, "b": 4.368, "c": 5.418, "beta": 113.27}, "sites": [["Mn", "2a", 0, 0, 0], ["Pd", "2d", 0.5, 0, 0.5], ["O", "4e", 0.1565, 0.2294, 0.3219], ["O", "4e", 0.3194, 0.7216, 0.6586]], "relaxed_in": "r²SCAN+U (U = 1.7 eV on Mn)", "starting_structure": "a calculated one, made by putting other elements into a structure from the Materials Project or the Crystallography Open Database and relaxing it with the learned potential PET-OMat"}, "ground_state": {"method": "r²SCAN+U", "program": "dft", "energy_above_hull_meV_per_atom": 22, "band_gap_eV": 0.49, "magnetic_order": "antiferromagnetic"}, "notes_on_the_results": {"notes": ["With 2% less and more volume (steps of 0.02 in ln V), and the shape and atoms relaxed, in the same magnetic order, the pressure changes by +4.51 and −4.13 GPa, which is a bulk modulus of 216 GPa. Each 1% of volume changes a by 0.25%, b by 0.48% and c by 0.27%, and the angles too.", "The r²SCAN+U gap changes by +96 meV when squeezed and by −96 meV when stretched, so dE/d ln V is −4.80 eV and dE/dP is 22.2 meV per GPa.", "The least direct gap changes by +98 meV when squeezed and by −97 meV when stretched, so its dE/d ln V is −4.87 eV and its dE/dP is 22.5 meV per GPa.", "The integral of the spin density's size, which is 0.55 μB per atom, changes by −1.06% when squeezed and by +1.16% when stretched, so d ln m/d ln V is 0.56."]}, "run_times": {"this_property": ["r²SCAN+U relaxation in a fixed cell, 9 runs (24 atoms, 210 k-points, spin-polarised): from 34 s (2 steps) to 2.5 min (4 steps) on 16 vCPUs, summing to 13 min.", "r²SCAN+U single point with band energies, 3 runs (24 atoms, 210 k-points, spin-polarised): from 34 s (bands at 108 k-points) to 85 s (bands at 70 k-points) on 16 vCPUs, summing to 2.9 min.", "Together these used 4.3 vCPU-hours."]}}